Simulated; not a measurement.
{"formula": "SrYAuS3", "space_group": "Cmcm", "property": "effective masses", "method": {"name": "r²SCAN without spin–orbit coupling or phonons, as the bare bands' conductivity masses, averaged over each edge's carriers at 300 K", "program": "The DFT code and BoltzTraP2 26.3.1", "known_error": "In our tests against HSE06 with spin–orbit coupling, r²SCAN's mean masses were 8% off for the electrons of 12 semiconductors and 13% off for the holes of nine, which were mostly too light."}, "notes": ["A carrier's mass is the harmonic mean over directions.", "The distance to the next band is the least at one k-point, among the states within 0.1 eV of the edge.", "Spin–orbit coupling on its heavy atoms can change the masses markedly.", "The remaining notes are on the crystal's structure and ground state.", "The gap in r²SCAN is typically 20 to 30% too narrow, by our tests."], "values": {"electron_mass_mₑ": 0.65, "electron_masses_by_direction_mₑ": {"along a": 0.48, "along b": 0.8, "along c": 0.8}, "electron_density_of_states_mass_mₑ": 0.77, "effective_density_of_conduction_states_at_300_K_per_cm3": 1.7e+19, "conduction_bottom_at": "Γ", "distance_to_the_next_conduction_band_eV": 0.12, "hole_mass_mₑ": 1.0, "hole_masses_by_direction_mₑ": {"along a": 0.57, "along c": 1.1, "along b": 2.9}, "hole_density_of_states_mass_mₑ": 1.2, "effective_density_of_valence_states_at_300_K_per_cm3": 3.3e+19, "valence_top_at": "Γ", "distance_to_the_next_valence_band_eV": 0.0}, "structure": {"cell": {"a": 4.013, "b": 13.273, "c": 10.311}, "sites": [["Sr", "4c", 0, 0.2484, 0.25], ["Y", "4a", 0, 0, 0], ["Au", "4c", 0, 0.5347, 0.25], ["S", "4c", 0, 0.9135, 0.25], ["S", "8f", 0, 0.3597, 0.5542]], "relaxed_in": "r²SCAN", "starting_structure": "a calculated one from the Open Quantum Materials Database"}, "ground_state": {"method": "r²SCAN", "program": "dft", "energy_above_hull_meV_per_atom": 90, "magnetic_order": "none"}, "run_times": {"this_property": ["r²SCAN single point with band energies (12 atoms, 48 k-points, bands at 50 k-points): 18 s on 4 vCPUs (AMD EPYC).", "r²SCAN single point with band energies, 5 runs (12 atoms, 48 k-points): from 10 s (bands at 248 k-points) to 16 s (bands at 320 k-points) on 16 vCPUs (AMD EPYC), summing to 63 s.", "BoltzTraP2, band interpolation and Boltzmann transport (12 atoms, 7 bands, 489 irreducible k-points): 17 s on 4 vCPUs (AMD EPYC).", "Together these used 19 vCPU-minutes."]}}